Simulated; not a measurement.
{"material": "A free film of polar orthorhombic (Pca2₁) ZrO2 with (011) faces, 8 layers of cations thick, at its crystal's own lattice, with 1 × (O added as a peroxide) on each face of the cell", "series": ["A free film of polar orthorhombic (Pca2₁) ZrO2 with (011) faces, 8 layers of cations thick, at its crystal's own lattice, with both faces ended alike. What changes is the ending.", "A free film of a compound in the phase polar orthorhombic (Pca2₁) with (011) faces, 8 layers of cations thick, at its crystal's own lattice, with 1 × (O added as a peroxide) on each face of the cell. What changes is the compound.", "A free film of ZrO2 with faces that come from the fluorite cube's {110}, 8 layers of cations thick, at its crystal's own lattice, with 1 × (O added as a peroxide) on each face of the cell. What changes is the phase and its face.", "A free film of polar orthorhombic (Pca2₁) ZrO2 with (011) faces, 8 layers of cations thick, at its crystal's own lattice, with n × (O added as a peroxide) on each face of the cell. What changes is the number n."], "method": "Plane-wave PAW DFT in VASP 6.6.1, with static nuclei and a 600 eV cutoff, on a neutral periodic film of Zr16O34 with 14 Å of vacuum and a dipole correction. It was cut from the crystal's r²SCAN+rVV10 structure (indexed on a cell of 5.273, 5.062 and 5.085 Å at 90.0°, 90.0° and 90.0°), with a face of 5.273 × 7.175 Å at 90.0°. Energies are on a 2×1 k-mesh that is shifted off Γ. Levels are on a 2×2 one with Γ, which can miss a band's edge, and so are HSE06's energies, as differences from r²SCAN+rVV10's. One-shot HSE06 is HSE06's energy and levels on r²SCAN+rVV10's orbitals, without self-consistency. There is no vibrational energy, substrate or electrode. The learned potential PET-MAD, with an electrostatic term of ours, relaxed 785 arrangements of a face on 1 cut of the crystal, with the inside held, and then 84 whole films. It also relaxed 2 starts made from the forms that like films take at another thickness or strain, in a smaller cell or in a like compound. With steps from PET-MAD, r²SCAN+rVV10 relaxed 4 structures, and this is the lowest. The others ended +0.00, +0.37 and +0.37 eV from it. One that only DFT keeps may have little or no barrier against leaving its phase. No larger cell was searched, and no other phase unless this film or a like one fell into it. Every atom was free, with no symmetry. The other functionals' values are single points on that structure and on its crystal's. By our own marks, a film keeps its phase if at most a twentieth of its middle layers' bonds break, as few are new, and as vectors they lie within 0.35 Å of the crystal's on average. A bond that moves by over 1.2 Å counts as broken.", "known_errors": ["We have no measured energy for this sort of ending.", "The crystals' ionisation energies in HSE06, one-shot or self-consistent, against 9 from photoemission on oxides and GaN: 7% off on average (our mark is 10%), and 3 are too large in size; the changes between them are 71% off (mark 50%), and 24 of 27 go the right way. This missed our marks.", "A search with twice the effort, from another seed, found a lower form, by over 0.02 J/m², in 3 of 34 films with an ending or moved ions that keep their phase. The largest gain was 0.09 J/m², or 8% of their mean surface energy.", "The records give the forms so found, but a film with no such start may have missed as much.", "In PBEsol, Quantum ESPRESSO's energies for each area differ from VASP's by 1.1% on average, in 82 of our bare films.", "On average over the 319 of our bare ZrO2 films that had both, one-shot HSE06 differs from self-consistent HSE06 by 0.2% in the energy for each area, +0.05 eV (+0.6%) in the ionisation energy and +0.12 eV (+2.4%) in the gap."], "doubts": ["Some of these results are doubtful; see the notes after them."], "thickness_at_the_crystal's_density_nm": 1.43, "r²SCAN+rVV10_phase": "Of the 81 bonds that its middle has as cut, it has broken 9, and it has made 9 new. As vectors they lie 0.64 Å from the crystal's. The coordination there is 6.3. So it has left its phase, as it was cut. Of the compound's crystals that we calculated, each turned and strained to fit, the nearest to its middle is tetragonal (P4₂/nmc), with the atoms a root-mean-square 0.23 Å off, and the next is cubic P-43m (the rhombohedral R3m phase before any strain), at 0.31 Å. That is no close fit.", "energies": {"about": "The film's energy over that of its crystal and the gases, for the area of its two faces, so it's their mean. The cell takes up 1 O2, as free molecules at 0 K.", "excess_energy_J_per_m2": {"r²SCAN+rVV10": 1.601, "r²SCAN": 1.379, "PBEsol": 1.203, "LDA": 1.321, "one-shot HSE06": 1.291, "HSE06": 1.282, "spread_as_percent_of_the_main_value": 25}, "the_compound's_usual_phase": "monoclinic (P2₁/c)", "the_film's_energy_over_that_phase's_crystal_and_the_gases_meV_per_cation": {"r²SCAN+rVV10": 507.4, "r²SCAN": 457.0, "PBEsol": 407.3, "LDA": 430.0, "one-shot HSE06": 443.5, "HSE06": 441.2}, "its_own_crystal's_part_of_that_meV_per_cation": {"r²SCAN+rVV10": 34.8, "r²SCAN": 50.0, "PBEsol": 52.3, "LDA": 40.1, "one-shot HSE06": 62.4, "HSE06": 62.7}, "coverage": "2.64 × (O added as a peroxide) per nm²", "energy_of_the_change_from_the_bare_film_eV": {"for": "each (O added as a peroxide)", "r²SCAN+rVV10": -0.793, "r²SCAN": -0.734, "PBEsol": -0.875, "LDA": -1.136, "one-shot HSE06": -0.652, "HSE06": -0.668, "methods_agree_on_the_sign": "yes"}}, "r²SCAN+rVV10_stress": {"about": "The film's stress beyond its crystal's, as the mean of its two faces. It's positive where a face would shrink, and x is along the cell's first axis.", "excess_stress_N_per_m": {"xx": -4.11, "yy": 5.41, "xy": -0.01}}, "r²SCAN+rVV10_polarisation": {"the_crystal's_bound_charge_by_formal_charges": "0.91 e on each face of the cell (39 μC/cm²), positive on the bottom"}, "levels_eV": {"the_top's_vacuum_over_the_bottom's": {"r²SCAN+rVV10": 0.01, "r²SCAN": 0.01, "PBEsol": 0.01, "LDA": 0.01, "HSE06": 0.01}, "about_the_edges": "Against the vacuum beside each face. The film's own edges are its last filled and first empty levels, wherever in the film they lie.", "the_film's_own_edges": {"r²SCAN+rVV10": {"top": {"ionisation_energy": 6.38, "electron_affinity": 2.41}, "bottom": {"ionisation_energy": 6.37, "electron_affinity": 2.4}, "gap": 3.97}, "one-shot HSE06": {"top": {"ionisation_energy": 7.25, "electron_affinity": 1.91}, "bottom": {"ionisation_energy": 7.25, "electron_affinity": 1.9}, "gap": 5.35}, "HSE06": {"top": {"ionisation_energy": 7.22, "electron_affinity": 1.97}, "bottom": {"ionisation_energy": 7.21, "electron_affinity": 1.96}, "gap": 5.25}}, "a_triplet's_energy_over_this_state_in_r²SCAN+rVV10": "about 3.7. "}, "r²SCAN+rVV10_structure": {"about": "Coordinations are Hoppe's effective ones, with their weighted bond lengths. An anion's charge is Bader's, with its hydrogens'. A face's anions are those down to 1.2 Å under its outer layer of cations.", "space_group_within_0.05_A": "P-1", "its_cut_leaves_two_like_faces": false, "the_crystal": {"coordination": 6.8, "bond_A": 2.148, "bader_charge_e": 2.68, "anions": ["4 O on 3 cations at 2.12 Å, -1.33 e", "4 O on 4 cations at 2.19 Å, -1.35 e"]}, "layers_of_cations_from_the_top": {"coordination": [5.8, 6.9, 6.2, 6.4, 6.4, 6.2, 6.9, 5.8], "bond_A": [2.095, 2.167, 2.119, 2.133, 2.133, 2.119, 2.167, 2.094], "bader_charge_e": [2.62, 2.66, 2.66, 2.67, 2.67, 2.66, 2.66, 2.62]}, "spacings_between_them_A": [1.158, 2.502, 1.284, 2.403, 1.285, 2.502, 1.157], "their_changes_from_the_crystal's_percent": [-35.4, 39.5, -28.4, 33.9, -28.4, 39.5, -35.5], "each_face's_anions_and_any_foreign_ones_inside": {"top": ["3 O on 3 cations at 2.12 Å, -1.30 e", "2 O of a peroxide on 2 cations at 2.22 Å, -0.69 e"], "bottom": ["3 O on 3 cations at 2.12 Å, -1.30 e", "2 O of a peroxide on 2 cations at 2.22 Å, -0.69 e"]}, "cell_A": [[5.273, 0.0, 0.0], [0.0, 7.175, 0.0], [0.0, 0.0, 27.7]], "fractional_positions": {"O": "0.6126 0.8667 0.7479; 0.6124 0.0712 0.7478; 0.0560 0.4692 0.7362; 0.5288 0.4690 0.7319; 0.1230 0.9691 0.7317; 0.9955 0.2215 0.6705; 0.9960 0.7168 0.6704; 0.5115 0.7265 0.6644; 0.5110 0.2121 0.6643; 0.7198 0.9694 0.6038; 0.7128 0.4691 0.6023; 0.2315 0.4693 0.5980; 0.2334 0.9694 0.5970; 0.1473 0.7188 0.5352; 0.1471 0.2198 0.5350; 0.6664 0.7211 0.5319; 0.6663 0.2177 0.5318; 0.8509 0.4710 0.4683; 0.8509 0.9675 0.4682; 0.3701 0.4689 0.4650; 0.3699 0.9699 0.4649; 0.2837 0.7193 0.4030; 0.2855 0.2194 0.4020; 0.8041 0.2196 0.3978; 0.7972 0.7192 0.3963; 0.0056 0.4767 0.3357; 0.0052 0.9620 0.3357; 0.5207 0.9719 0.3296; 0.5211 0.4670 0.3296; 0.3937 0.7195 0.2685; 0.9880 0.2196 0.2683; 0.4606 0.2193 0.2638; 0.9043 0.6173 0.2521; 0.9041 0.8219 0.2521", "Zr": "0.2773 0.7054 0.7219; 0.2772 0.2327 0.7219; 0.7965 0.9691 0.6817; 0.7870 0.4692 0.6784; 0.4289 0.7203 0.5897; 0.4286 0.2185 0.5897; 0.9481 0.9690 0.5436; 0.9505 0.4695 0.5432; 0.5666 0.2192 0.4569; 0.5690 0.7197 0.4564; 0.0882 0.9684 0.4103; 0.0884 0.4702 0.4103; 0.7296 0.2194 0.3217; 0.7202 0.7195 0.3183; 0.2395 0.4558 0.2782; 0.2394 0.9832 0.2782"}}, "notes_on_the_results": {"doubts": ["This film has left the phase that it was cut from, so its values are those of what it became, and its energy for each area isn't that phase's surface energy. ", "The bare film that its change counts from is only metastable, 0.37 J/m² over one that has left the phase, in r²SCAN+rVV10."]}, "run_times": ["a crystal's r²SCAN+rVV10 relaxation in VASP, with steps from PET-MAD, 10 runs (12 to 24 atoms): 274 to 1,537 s each on 16 vCPUs (AMD EPYC, Intel Xeon).", "a search of the faces with the learned potential PET-MAD, 5 runs (48 to 50 atoms): 338 to 657 s each on 16 vCPUs (AMD EPYC, Intel Xeon).", "a film's r²SCAN+rVV10 relaxation in VASP, with steps from PET-MAD, 13 runs (48 to 50 atoms): 403 to 2,291 s each on 16 vCPUs (AMD EPYC, Intel Xeon).", "relaxations with the learned potential PET-MAD, 3 runs (48 to 50 atoms): 44 to 64 s each on 8 vCPUs (AMD EPYC, Intel Xeon).", "a film's single points in VASP, in r²SCAN+rVV10, r²SCAN, PBEsol and the LDA, with Bader's charges by critic2, 2 runs (48 to 50 atoms): 619 to 622 s each on 16 vCPUs (Intel Xeon).", "a film's r²SCAN+rVV10 single point in VASP, as a triplet (50 atoms): 780 s on 16 vCPUs (AMD EPYC).", "a film's one-shot HSE06 single point in VASP, after one in r²SCAN+rVV10, 2 runs (48 to 50 atoms): 748 to 1,002 s each on 16 vCPUs (AMD EPYC, Intel Xeon).", "a film's HSE06 single point in VASP, after one in r²SCAN+rVV10, 2 runs (48 to 50 atoms): 4,697 to 6,086 s each on 32 vCPUs (AMD EPYC, Intel Xeon).", "a crystal's single points in VASP, in r²SCAN+rVV10, r²SCAN, PBEsol and the LDA, with Bader's charges by critic2 (12 atoms): 174 s on 8 vCPUs (AMD EPYC).", "a crystal's one-shot HSE06 single point in VASP, after one in r²SCAN+rVV10, 3 runs (12 atoms): 171 to 197 s each on 8 vCPUs (AMD EPYC).", "a crystal's HSE06 single point in VASP, after one in r²SCAN+rVV10, 3 runs (12 atoms): 850 to 1,197 s each on 32 vCPUs (AMD EPYC).", "a crystal's single points in VASP, in r²SCAN+rVV10, r²SCAN, PBEsol and the LDA, with Bader's charges by critic2, 2 runs (12 atoms): 179 to 240 s each on 16 vCPUs (AMD EPYC).", "a crystal's r²SCAN+rVV10 relaxation in VASP, with steps from PET-MAD, 2 runs (12 atoms): 330 to 446 s each on 8 vCPUs (Intel Xeon).", "a molecule's r²SCAN+rVV10 relaxation in VASP, with steps from PET-MAD, and its single points in the other functionals (2 atoms): 832 s on 16 vCPUs (AMD EPYC)."]}